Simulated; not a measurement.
{"formula": "Sc4IrPt2Zn", "space_group": "R-3m", "property": "relaxed structure and formation energy", "method": {"name": "r²SCAN", "program": "our DFT code", "known_error": "On alloys and other crystals with few anions or none in our tests, it missed measured formation enthalpies by 0.05 eV per atom and volumes by 1.5% on average. Its competing phases and elements may have used any of our builds. Put on one zero, their energies agreed within 0.13 meV per atom in nine of ten, but about one magnetic run in fifty ended in another state."}, "notes": ["A learned potential took the relaxation's first steps, and DFT finished it. No distortion of lower symmetry was looked for, except any that an order of spins or orbitals brings, so the crystal may be unstable against one.", "The values with spin–orbit coupling rest on a further run, with no atom moved. All the others leave it out. In our tests on six compounds, our DFT code and VASP differed by 0.01 eV per atom on average in the coupling's effect on the formation energy.", "The hull is built from a list of measured and predicted phases of these elements, in the same method. Most of those were relaxed by a learned potential and then loosely by DFT, which in a few left the potential's cell as it was.", "In our tests the cohesive energies of 22 transition metals missed by 0.4 eV per atom on average, and a compound carries its elements' errors in proportion.", "The states at the Fermi level are averaged over about 0.1 eV.", "A label such as Sc1 counts that element's sites, in the structure's order.", "The formation energy is relative to hcp Sc (ferromagnetic in r²SCAN, unlike the real metal; the moments lower that metal by about 40 meV per Sc atom), fcc Ir, fcc Pt and hcp Zn.", "Our list of phases has no other structure of this formula, so none was compared."], "structure": {"cell": {"a": 4.624, "c": 22.751}, "sites": [["Sc", "6c", 0, 0, 0.1224], ["Sc", "6c", 0, 0, 0.3726], ["Ir", "3a", 0, 0, 0], ["Pt", "6c", 0, 0, 0.2489], ["Zn", "3b", 0, 0, 0.5]], "relaxed_in": "r²SCAN", "before_relaxation": {"source": "a calculated one from the Alexandria database", "space_group": "R-3m", "cell": {"a": 4.647, "c": 22.912}, "sites": [["Sc", "6c", 0, 0, 0.1221], ["Sc", "6c", 0, 0, 0.3724], ["Ir", "3a", 0, 0, 0], ["Pt", "6c", 0, 0, 0.2486], ["Zn", "3b", 0, 0, 0.5]]}}, "values": {"formation_energy_eV_per_atom": -1.055, "energy_above_hull_meV_per_atom": 10, "cohesive_energy_eV_per_atom": 5.56, "band_gap_eV": 0.0, "states_at_fermi_level_per_eV_per_atom": 0.5, "unenhanced_sommerfeld_coefficient_mJ_per_K2_per_mol_of_atoms": 1.18, "density_g_per_cm3": 9.79, "volume_Å3_per_atom": 17.56, "magnetic_order": "none", "formation_energy_with_spin_orbit_eV_per_atom": -1.043, "band_gap_with_spin_orbit_eV": 0.0, "states_at_fermi_level_with_spin_orbit_per_eV_per_atom": 0.47, "dimensions_of_bonding": 3, "is_polar": false, "nearest_neighbours_Å": {"Sc–Ir": 2.78, "Sc–Pt": 2.81, "Sc–Zn": 2.85}, "neighbours": {"Sc1": "1 Ir at 2.78 Å, 4 Pt (3 at 2.81 and 1 at 2.88 Å), 3 Zn at 2.85 Å and 6 Sc (3 at 3.27 and 3 at 3.35 Å)", "Sc2": "3 Ir at 2.82 Å, 4 Pt (1 at 2.82 and 3 at 2.86 Å), 1 Zn at 2.90 Å and 6 Sc (3 at 3.21 and 3 at 3.27 Å)", "Ir": "8 Sc (2 at 2.78 and 6 at 2.82 Å) and 6 Pt at 3.29 Å", "Pt": "8 Sc at 2.81 to 2.88 Å, 3 Zn at 3.26 Å and 3 Ir at 3.29 Å", "Zn": "8 Sc (6 at 2.85 and 2 at 2.90 Å) and 6 Pt at 3.26 Å"}, "lowest_mixture_of_other_formulas": [{"formula": "Sc4IrPt2", "space_group": "R-3m", "share_of_atoms": 0.35, "formation_energy_eV_per_atom": -1.163, "structure_is_from": "Alexandria"}, {"formula": "Sc3Pt2Zn", "space_group": "P-3m1", "share_of_atoms": 0.3, "formation_energy_eV_per_atom": -1.042, "structure_is_by_analogy": true}, {"formula": "Sc4Ir3Zn", "space_group": "R-3m", "share_of_atoms": 0.2, "formation_energy_eV_per_atom": -0.968, "structure_is_by_analogy": true}, {"formula": "ScPtZn", "space_group": "Cmcm", "share_of_atoms": 0.15, "formation_energy_eV_per_atom": -1.015, "structure_is_from": "the Materials Project"}], "energy_above_that_mixture_meV_per_atom": 10}, "notes_on_the_results": {"notes": ["No lower state came from starting with parallel spins."]}, "run_times": {"relaxation_and_ground_state": ["The learned potential PET-MAD, first guess at the structure, which DFT may not use (8 atoms): 10 s on 4 vCPUs (AMD EPYC).", "Our DFT code, r²SCAN single point, 5 runs (8 atoms): from 9 s (256 k-points, light settings) to 17 s (784 k-points) on 4 vCPUs (AMD EPYC), summing to 68 s.", "Our DFT code, r²SCAN relaxation (8 atoms, 256 k-points, 5 steps): 19 s on 4 vCPUs (AMD EPYC).", "Our DFT code, r²SCAN relaxation (8 atoms, 784 k-points, 4 steps): 11 s on 16 vCPUs (AMD EPYC).", "Our DFT code, r²SCAN single point with band energies (8 atoms, 392 k-points, bands at 154 k-points): 20 s on 4 vCPUs (AMD EPYC).", "Our DFT code, r²SCAN single point with density of states (8 atoms, 196 k-points, 1,568-point k-mesh for the density of states): 15 s on 4 vCPUs (AMD EPYC).", "Our DFT code, r²SCAN+SOC single point with density of states (8 atoms, 196 k-points, 1,568-point k-mesh for the density of states): 21 s on 16 vCPUs (AMD EPYC).", "Together these used 17 vCPU-minutes."]}}